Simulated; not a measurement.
{"formula": "RbFePuSe3", "space_group": "P2_1/m", "property": "Bader charges", "method": {"name": "r²SCAN+rVV10, with Bader's analysis of the density", "program": "our DFT code", "known_error": "In our tests on over 100 crystals, our DFT code's and VASP's mean charges of an element differed by 0.01 e in the median, and by about 0.3 e at most, in perchlorates, where our DFT code's match a calculation with all the electrons."}, "notes": ["Sites are numbered by element in the order of the structure's list, and are given only where an element's atoms differ by 0.05 e or more.", "A Bader charge is not an oxidation state: in a salt it's usually smaller, and in an alloy it also counts how the atoms share the space.", "Our own script averages the atoms' charges, and gives any maximum of the density on a bond between two like atoms of a non-metal or metalloid to those atoms.", "The values leave out spin–orbit coupling.", "The remaining notes are on the crystal's structure and ground state.", "A partly filled 5f shell has several states in r²SCAN, and a calculation can end in one that is up to 0.1 eV per atom above the lowest, with another gap and another ranking of the magnetic orders.", "r²SCAN puts the filled 5f levels of plutonium too high and the empty ones too low, so the real gap may be much wider than r²SCAN's.", "r²SCAN+rVV10 can choose the wrong magnetic order, or give one to a crystal that really has none.", "r²SCAN puts the magnetic metals Cr, Fe and Co too low in energy beside many of their compounds, so this crystal's energy above the hull may be too high."], "caution": "The crystal's structure or ground state is in some doubt; see the notes after the results.", "structure": {"cell": {"a": 9.486, "b": 4.118, "c": 9.656, "beta": 107.77}, "sites": [["Rb", "2e", 0.197, 0.25, 0.2263], ["Fe", "2e", 0.0684, 0.25, 0.5837], ["Pu", "2e", 0.6669, 0.25, 0.156], ["Se", "2e", 0.1164, 0.25, 0.8451], ["Se", "2e", 0.5446, 0.25, 0.8424], ["Se", "2e", 0.7997, 0.25, 0.4756]], "relaxed_in": "r²SCAN+rVV10", "starting_structure": "a calculated one from the Alexandria database"}, "values": {"mean_charges_e": {"Rb": 0.81, "Fe": 0.8, "Pu": 1.73, "Se": -1.11}, "charges_of_unlike_sites_e": {"Se1": -1.14, "Se2": -1.19, "Se3": -1.02}, "mean_basin_volumes_Å3": {"Rb": 28.0, "Fe": 13.7, "Pu": 21.2, "Se": 36.6}}, "ground_state": {"method": "r²SCAN+rVV10", "program": "our DFT code", "energy_above_hull_meV_per_atom": 41, "magnetic_order": "antiferromagnetic"}, "notes_on_the_results": {"notes": ["The basins leave out 4% of the cell, where the density is under 0.001 electrons per bohr³.", "The remaining notes are on the crystal's structure and ground state.", "The ground state's moments on plutonium are the spins alone, without the orbital moments that spin–orbit coupling brings. The real moments on plutonium, and their order, may be quite different, or they may vanish.", "The ground state's band edges weren't searched for again with spin–orbit coupling, so its gap with that may be too wide."]}, "run_times": {"this_property": ["Our DFT code, r²SCAN+rVV10 single point with Bader charges (24 atoms, 56 k-points, spin-polarised): 9.9 min on 16 vCPUs (Intel Xeon)."]}}